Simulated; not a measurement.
{"formula": "Sr2CaAl2Sb4", "space_group": "C2/m", "property": "band gap", "method": {"name": "HSE06, without phonons or spin–orbit coupling, but for the values that name the coupling", "program": "dft", "known_error": "In our tests on 27 semiconductors to which it gave under 1 eV, HSE06 missed the measured gap by 0.2 eV on average."}, "notes": ["HSE06's band edges were sought on its k-mesh, at points where the ground state's bands lie at or near their edges, and where its own levels pointed to a narrower gap. So a place that symmetry doesn't fix is usually taken from those bands, and is only rough.", "The change that spin–orbit coupling makes to the gap is from HSE06 made self-consistent with it.", "Coordinates of k are in the reciprocal axes of the conventional cell."], "caution": "Some of these results are doubtful; see the notes after them.", "values": {"band_gap_eV": 0.18, "gap_type": "indirect", "valence_top_at": "near k = (1, 0.13, 0)", "conduction_bottom_at": "zone-boundary point k = (1, 0, 0)", "least_direct_gap_eV": 0.27, "least_direct_gap_at": "zone-boundary point k = (1, 0, 0)", "band_gap_with_spin_orbit_eV": 0.17, "least_direct_gap_with_spin_orbit_eV": 0.24}, "structure": {"cell": {"a": 16.458, "b": 4.36, "c": 8.012, "beta": 109.15}, "sites": [["Sr", "4i", 0.1232, 0, 0.5466], ["Ca", "2a", 0, 0, 0], ["Al", "4i", 0.3296, 0, 0.017], ["Sb", "4i", 0.2128, 0, 0.2039], ["Sb", "4i", 0.4792, 0, 0.266]], "relaxed_in": "r²SCAN+rVV10", "starting_structure": "a calculated one from the Alexandria database"}, "ground_state": {"method": "r²SCAN+rVV10", "program": "dft", "energy_above_hull_meV_per_atom": 36, "band_gap_eV": 0.0, "band_gap_with_spin_orbit_eV": 0.0, "magnetic_order": "none"}, "notes_on_the_results": {"notes": ["At their nearest, the two edges' k-points lie 0.18 Å⁻¹ apart.", "In so narrow a gap the coupling may have inverted the bands, which this calculation doesn't check.", "The remaining notes are on the crystal's structure and ground state.", "The ground state's bands, in r²SCAN+rVV10, touch or overlap only slightly, and that functional can close a real gap."]}, "run_times": {"this_property": ["HSE06 single point with band energies, 8 runs (9 atoms): from 14 s (16 k-points, bands at 5 k-points) to 31 s (72 k-points, bands at 5 k-points) on 16 vCPUs (AMD EPYC), summing to 2.7 min.", "HSE06+SOC single point with band energies, 3 runs (9 atoms, 36 k-points): from 1.9 min (bands at 1 k-point) to 2.5 min (bands at 5 k-points) on 16 vCPUs (AMD EPYC), summing to 6.8 min.", "Together these used 2.5 vCPU-hours."]}}